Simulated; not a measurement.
{"material": "amorphous Sn₃₆In₃₄Hf₃₀ oxide", "family": "amorphous oxide semiconductors", "design": {"base": "Sn", "second": "In", "second_percent": 34, "third": "Hf", "third_percent": 30, "fourth": null, "fourth_percent": 0}, "nominal_atomic_percent": {"Hf": 10.6, "In": 12.01, "O": 64.66, "Sn": 12.72}, "method": "One cell of this glass, which learned potentials quenched from the melt and DFT then relaxed. One cell's values scatter about the glass's. Springs kept the hot anions from pairing. So fast a quench leaves more disorder than a real glass has, and the composition may really crystallise or unmix. VASP then calculated the cells in r²SCAN+rVV10 at one k-point, without spin. A cell counts as relaxed if no force is over 0.15 eV/Å. A learned potential proposes how the ions follow a strain or a field, and directions in which it slides are pinned. That can leave one cell's modulus a fifth too high. The moduli are Voigt's averages, an upper bound. Neighbours are counted within 1.32 times the cation's usual distance to its three nearest anions, and their means are over the cations. The mean bond length averages each kind of bond's median. The formation energy is from the elements' crystals and molecules, whose runs had their own cutoff and k-meshes, with no correction. The electrons' responses are plain r²SCAN's. ε∞ is from our DFT code, by perturbation theory on a 3×3×3 mesh, with the cells as VASP had relaxed them. The ions' part of κ is VASP's, with Born charges from a finite field at one k-point. The spectrum is VASP's, of independent electrons on a 3×3×3 mesh, with the empty bands raised by HSE06's shift. Tauc's line is fitted where α is 30,000 to 200,000 per cm, and no gap is given where it ends well below the cells' lowest transitions. The index is at 633 nm, from our DFT code's ε∞, with that spectrum's dispersion.", "check_against_measurements": {"summary": "Against measurements on dense films and bulk glasses of oxides and oxynitrides, this method's mean error, and its root-mean-square error in a change, were: density 1% low and 5% (45 cases); Young's modulus 18% low and 21% (29 cases); index 1% high and 3% (34 cases); dielectric constant κ 3% low and 37% (76 cases); Tauc gap 13% low and 23% (31 cases, and 1 with no value). Over amorphous materials of all sorts, they were 1% high and 2% for 50 bond lengths, and 1% high and 13% for 53 coordination numbers. No formation energy or thermal conductivity was compared. Those cases had ε∞ from VASP's finite field at one k-point, so the index and κ with our DFT code's ε∞ haven't been compared with measurements.", "properties": {"density": {"bar": "met", "least_change_taken_as_resolved": "12%"}, "Young's modulus": {"bar": "missed, with an error in a change of 21% (23% among films), against a bar of 11% and 64% for predicting no change", "least_change_taken_as_resolved": "26%"}, "refractive index": {"bar": "missed, with an error in a change of 4.1% among films, against a bar of 3.5% and 19% for predicting no change", "least_change_taken_as_resolved": "7%"}, "dielectric constant κ": {"bar": "missed, with an error in a change of 37% (45% among films), against a bar of 15% and 90% for predicting no change", "least_change_taken_as_resolved": "57%"}, "mean bond length": {"bar": "missed, with an error in a change of 2.7% among films, against a bar of 2% and 22% for predicting no change", "least_change_taken_as_resolved": "4%"}, "mean coordination number": {"bar": "missed, with an error in a change of 13% (15% among films), against a bar of 10% and 69% for predicting no change", "least_change_taken_as_resolved": "17%"}}}, "atoms_in_the_cell": {"Hf": 10, "In": 12, "O": 64, "Sn": 13}, "density_g_per_cm3": 7.424, "youngs_modulus_gpa": 117.953, "mean_coordination": 5.857, "mean_bond_length_angstrom": 2.092, "formation_energy_ev_per_atom": -2.348, "static_dielectric_constant": 17.86, "refractive_index": 2.113, "bulk_modulus_gpa": 114.697, "shear_modulus_gpa": 44.39, "electronic_dielectric_constant": 4.29, "hse06_gap_between_levels_at_gamma_ev": 2.863, "failures": [], "structure_from_the_learned_potential": {"cubic_cell_side_angstrom": 10.877, "positions_angstrom": {"Hf": [[6.128, 0.847, 7.262], [2.769, 4.076, 10.86], [8.353, 0.873, 4.873], [5.375, 9.668, 10.074], [3.061, 1.324, 9.193], [3.983, 1.151, 1.396], [10.472, 6.249, 3.049], [6.983, 3.623, 5.85], [0.26, 6.143, 10.501], [3.352, 9.392, 6.903]], "In": [[5.588, 3.581, 9.004], [9.598, 8.699, 10.864], [4.608, 4.002, 3.12], [3.683, 6.75, 8.649], [10.555, 9.039, 4.968], [1.688, 6.539, 6.071], [8.219, 9.23, 7.827], [7.28, 0.938, 1.651], [10.363, 0.185, 2.043], [8.992, 3.399, 8.633], [2.123, 8.96, 0.055], [5.107, 0.368, 4.222]], "O": [[3.367, 10.827, 3.081], [6.494, 1.709, 5.26], [7.45, 4.421, 9.601], [2.97, 2.92, 2.098], [5.362, 1.832, 2.745], [5.146, 3.343, 6.787], [2.533, 1.808, 7.154], [1.414, 2.271, 10.352], [3.647, 8.41, 4.942], [1.094, 4.698, 1.05], [2.808, 8.04, 1.909], [0.649, 4.653, 3.911], [4.101, 5.087, 1.182], [4.833, 7.956, 7.144], [10.327, 4.294, 9.922], [10.796, 7.168, 1.36], [7.005, 10.503, 3.657], [5.664, 0.117, 0.68], [7.551, 7.255, 7.907], [4.069, 7.994, 10.508], [7.364, 2.502, 7.636], [3.096, 10.82, 0.045], [0.442, 2.069, 2.258], [8.89, 4.71, 6.945], [6.897, 7.773, 4.833], [7.126, 2.819, 0.834], [9.146, 6.779, 10.174], [2.202, 5.771, 9.857], [0.602, 9.815, 3.231], [5.044, 1.549, 8.801], [3.872, 10.148, 8.664], [4.577, 6.124, 3.561], [6.724, 6.106, 1.127], [8.817, 2.811, 5.214], [9.414, 10.046, 9.258], [9.597, 8.06, 6.489], [0.631, 2.34, 5.21], [0.669, 7.998, 9.886], [4.09, 2.49, 10.807], [3.275, 3.34, 4.686], [4.629, 10.856, 6.144], [9.459, 4.621, 1.923], [1.375, 0.038, 8.478], [8.866, 1.237, 2.953], [10.325, 1.824, 7.981], [9.564, 1.621, 0.103], [6.592, 10.322, 8.644], [9.262, 7.94, 3.493], [0.986, 7.392, 4.328], [3.587, 5.692, 6.411], [7.631, 10.57, 6.368], [5.656, 8.528, 2.221], [5.279, 5.676, 9.328], [6.78, 8.305, 10.334], [9.302, 5.642, 4.675], [6.459, 5.56, 6.046], [0.355, 10.262, 0.361], [6.664, 4.131, 3.675], [10.078, 0.09, 5.596], [1.085, 4.646, 6.69], [3.312, 3.63, 8.792], [8.528, 9.748, 1.515], [2.172, 7.827, 7.568], [1.699, 10.047, 5.756]], "Sn": [[7.451, 8.647, 3.005], [4.642, 6.97, 1.572], [1.637, 2.944, 3.575], [5.064, 6.917, 5.385], [7.164, 6.426, 9.789], [10.736, 0.645, 9.641], [8.211, 6.629, 6.104], [0.794, 0.859, 6.627], [2.415, 9.096, 3.554], [10.341, 4.063, 5.584], [7.48, 4.406, 1.853], [10.636, 3.21, 0.728], [3.147, 3.691, 6.725]]}}, "structure_relaxed_by_dft": {"cubic_cell_side_angstrom": 10.862, "positions_angstrom": {"Hf": [[6.111, 0.854, 7.26], [2.759, 4.083, 10.841], [8.332, 0.855, 4.866], [5.378, 9.671, 10.06], [3.046, 1.327, 9.18], [3.979, 1.159, 1.397], [10.486, 6.238, 3.029], [6.978, 3.618, 5.871], [0.26, 6.154, 10.47], [3.34, 9.388, 6.891]], "In": [[5.598, 3.529, 9.113], [9.565, 8.694, 10.846], [4.614, 3.989, 3.127], [3.699, 6.743, 8.633], [10.528, 9.005, 4.95], [1.656, 6.515, 6.077], [8.205, 9.211, 7.806], [7.274, 0.949, 1.644], [10.344, 0.187, 2.048], [8.99, 3.385, 8.633], [2.122, 8.957, 0.017], [5.097, 0.353, 4.219]], "O": [[3.337, 10.837, 3.079], [6.488, 1.709, 5.26], [7.47, 4.414, 9.62], [2.966, 2.924, 2.09], [5.357, 1.831, 2.756], [5.163, 3.298, 6.829], [2.52, 1.802, 7.152], [1.422, 2.269, 10.353], [3.674, 8.438, 4.92], [1.09, 4.719, 1.057], [2.797, 8.043, 1.893], [0.655, 4.627, 3.899], [4.106, 5.079, 1.174], [4.826, 7.955, 7.127], [10.352, 4.296, 9.885], [10.78, 7.185, 1.343], [6.999, 10.48, 3.645], [5.653, 0.126, 0.687], [7.529, 7.237, 7.888], [4.085, 7.987, 10.49], [7.377, 2.47, 7.648], [3.088, 10.822, 0.048], [0.443, 2.067, 2.24], [8.862, 4.694, 6.931], [6.897, 7.743, 4.805], [7.061, 2.833, 0.829], [9.132, 6.767, 10.143], [2.216, 5.782, 9.847], [0.588, 9.809, 3.235], [5.031, 1.505, 8.828], [3.863, 10.111, 8.665], [4.551, 6.112, 3.554], [6.726, 6.132, 1.151], [8.808, 2.791, 5.227], [9.394, 10.043, 9.239], [9.599, 8.024, 6.481], [0.629, 2.307, 5.189], [0.653, 8.006, 9.843], [4.109, 2.517, 10.798], [3.28, 3.32, 4.691], [4.593, 0.01, 6.145], [9.448, 4.619, 1.913], [1.377, 0.025, 8.471], [8.854, 1.267, 2.948], [10.333, 1.821, 7.957], [9.523, 1.666, 0.057], [6.602, 10.319, 8.642], [9.245, 7.908, 3.459], [1.009, 7.371, 4.304], [3.574, 5.679, 6.399], [7.575, 10.53, 6.342], [5.618, 8.536, 2.231], [5.283, 5.646, 9.315], [6.795, 8.304, 10.323], [9.323, 5.639, 4.67], [6.435, 5.548, 6.031], [0.349, 10.267, 0.358], [6.675, 4.131, 3.681], [10.045, 0.064, 5.611], [1.068, 4.621, 6.687], [3.296, 3.605, 8.793], [8.509, 9.752, 1.509], [2.167, 7.817, 7.545], [1.701, 10.034, 5.731]], "Sn": [[7.432, 8.623, 2.976], [4.62, 6.972, 1.564], [1.642, 2.924, 3.571], [5.054, 6.913, 5.367], [7.155, 6.416, 9.769], [10.714, 0.643, 9.625], [8.198, 6.609, 6.09], [0.79, 0.845, 6.611], [2.406, 9.091, 3.544], [10.327, 4.042, 5.569], [7.466, 4.415, 1.848], [10.627, 3.218, 0.72], [3.172, 3.679, 6.728]]}}, "run_times": ["r²SCAN response to a field in our DFT code, 4 runs (99 to 102 atoms): 33 to 34 s each on one H100."]}